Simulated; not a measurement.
{"subject": "A step of wet etching: the Ge–Ge bond of GeH₂(GeH₃)–GeH₃, attacked in water by H₃O⁺ (hydrolysis), with 3 further water molecules", "context": "The cluster is a free molecule that stands for one site of germanium, with no lattice to hold it. The etchant is met in acid baths. Clusters and etchants are crossed systematically, so this needn't be a workable etch, and one step's rate isn't a film's etch rate.", "cluster_smiles": "[GeH3][GeH2:1][GeH3:2]", "etchant_smiles": "[OH3+:3]", "numbered_atoms": "1 is the centre, 2 leaves it, and 3 or an atom like it attacks. Protons on N, O, S and halogens are free to move, so the names are of the starting forms.", "total_charge": 1, "method": {"search": "A learned potential (OrbMol-v2), with a correction for the solvent that we fitted to DFT, searched at random for the complexes, intermediates and saddles, with protons passing directly or by way of the other molecules. It kept only paths on which the named etchant breaks the named bond, though a water may bind the centre too, and which leave the cluster's other bonds whole. So an attack by another of the molecules, on another bond or on a capping group may be faster. Most of that search ran on a quicker network that we taught to copy the potential, which then refined the lowest. All structures are closed shells, so no path by way of radicals, or of the solid's own electrons and holes, was searched.", "structures_and_vibrations": "B3LYP-D4 in PySCF, in a C-PCM continuum of water with SMD's radii (but at least 2 Å for metals), then converged the lowest candidates, followed each saddle downhill to both its ends by relaxations in short steps, and gave the vibrations, by differences of its forces. Its basis is def2-SVP on H to F, and def2-TZVP on heavier atoms without the main groups' f functions, with diffuse functions on N, chalcogens and halogens. Every structure, vibration and energy here is from DFT or beyond. ", "energies": "Final energies are single points by PySCF, in the def2-TZVPD basis with density fitting, in SMD's continuum of water at 25 °C, with SMD18's radii for Br and I and at least 2 Å for each metal. Elements past Kr have def2's scalar-relativistic core potentials, and there is no other relativity, no spin–orbit coupling and no counterpoise correction. The second continuum is C-PCM, with 1.2 times the van der Waals radii (1.32 Å for H, and at least 2.4 Å for metals) and no surface tensions. The values in a vacuum are on the same structures. There most ions with two or more negative charges don't bind their last electrons, which only the basis holds in. CCSD(T) is a composite estimate of its basis limit in a vacuum, with ωB97M-V's solvation energy added: Hartree–Fock in quadruple zeta, MP2's correlation extrapolated from triple and quadruple zeta (both by PySCF), and Psi4's DLPNO-CCSD(T) less its local MP2 in triple zeta, with its normal cut-offs, but for a tight one on pairs and looser ones on triples. The bases are jun-cc-pV(n+d)Z for H, B to F and Al to Cl, cc-pwCVnZ for the d block, and aug-cc-pwCVnZ less its highest diffuse shell for the heavier p block, with core potentials from Cu on. The d block's outer cores and the heavier p block's d shells are correlated, and other cores are frozen. On 14 small reactions of ours, the local approximation was 0.014 eV (0.6% of their mean size) from canonical CCSD(T) on average, and at most 0.04 eV (3%), and bound every complex a little too weakly.", "charges_and_bond_orders": "Charges, Wiberg's bond orders (both in intrinsic atomic orbitals) and frontier levels are ωB97M-V's in SMD. Atoms are numbered by their lines in that point's own structure, and angles are in degrees.", "free_energies": "A free energy adds to each method's energy the zero-point and thermal terms of a rigid rotor and harmonic oscillator, with Grimme's free-rotor entropy for soft modes, at 1 mol/L. Each state is the lowest arrangement that was found for it, with no symmetry number or entropy of conformers, so values are for one bond. Changes of conformer and of hydrogen bonds, the moves of protons away from an intermediate's centre or within the reactants' and products' complexes, and a metal's uptake of water are all taken to be fast.", "barriers_and_rates": "The barrier is the largest rise in free energy along the path, from the separate reactants, their complex, or any intermediate that is reached before that rise's top. B3LYP-D4, with estimated thermal terms, judges which minima off the path are so reached. But where such a minimum seemed deep enough to raise the barrier, and its way in lay within about 30 kJ/mol of that top, ωB97M-V at 25 °C settles it for all methods. Every method's barrier is along the path that is lowest by ωB97M-V, which needn't be its own lowest. Rates are Eyring's, with no tunnelling or recrossing. The continuum is that of pure water at 25 °C at every temperature, which is a rough stand-in for a hot or concentrated bath, and its own entropy is counted in the energy. Bringing molecules together costs a gas's entropy here, so a barrier from the separate reactants probably grows too fast with temperature, by roughly 15 kJ/mol in 100 K, and these rates give no reliable activation energy."}, "known_errors": "These calculations missed their check against measurements, in every method. On 31 measured rates of molecules in water, ωB97M-V's barriers are 13 kJ/mol (17%) off on average, which is over a hundredfold in rate. It orders 49 of 53 clearly different pairs of molecules' rates rightly, but its differences are about as far off as the measured ones are large. Against 19 etch rates of Si, Ge and their compounds, each taken as one site's barrier, it's 27 kJ/mol (30%) off, and orders only 16 of 21 clear pairs rightly, so it doesn't predict selectivities. Its 22 activation energies are 30 kJ/mol (51%) too low on average. No molecule tested an oxidation, fluoride's attack on Si, or any bond of Si or Ge but Si–O, and nothing tested HfO₂, ZrO₂, a low-k film or any III–V compound but AlN. For bonds of Ge, ωB97M-V rightly makes SiGe slower than Si in TMAH, but with a barrier 40 kJ/mol (46%) too high. That of Ge in H₂O₂ is 57 (83%) too high, which wrongly makes it slower than Si there, though it really etches far faster. Water's own path also runs in such a bath, so a barrier above water's doesn't mean that this etchant slows the step. In our own tests, three new searches in place of the one, with an earlier and less thorough way of following them up, moved 102 barriers by 4 kJ/mol (6%) on average, 13 of them by over 10, and by at most 26. Converging and vibrating the structures again in a triple-zeta basis on every atom moved 21 smaller cases' barriers by 1.2 kJ/mol (1.4%) on average, and by at most 4. The forces leave out the grid's response. Adding it, on a finer grid, moved 34 structures' free energies by 0.3 kJ/mol on average (0.4% of a typical barrier), and by at most 3.", "separate_reactants": {"about": "The zero of every level is the cluster alone at 1 mol/L, and the etchant together with its waters at 1 mol/L, each in the continuum.", "cluster": {"centre": "Ge2", "centre's_charge": 0.15, "centre's_neighbours": [{"atoms": "Ge2–Ge3", "group": "GeH₃, which leaves", "length_ang": 2.437, "bond_order": 0.99, "charge": 0.28}, {"atoms": "Ge2–Ge1", "group": "GeH₃", "length_ang": 2.437, "bond_order": 0.99, "charge": 0.28, "angle_from_the_leaving_atom": 111}, {"atoms": "Ge2–H7", "group": "H", "length_ang": 1.546, "bond_order": 0.97, "charge": -0.08, "angle_from_the_leaving_atom": 110}, {"atoms": "Ge2–H8", "group": "H", "length_ang": 1.546, "bond_order": 0.97, "charge": -0.08, "angle_from_the_leaving_atom": 110}], "highest_filled_eV": -9.348, "lowest_empty_eV": 1.337}, "etchant_with_its_waters": {"molecules": "H₃O⁺ + 3 H₂O", "highest_filled_eV": -12.24, "imaginary_modes_counted_as_real_per_cm": ["30i"]}}, "mechanism": "direct: no adduct of the new group was found to lie on the path", "lowest_path_found": [{"point": "the reactants' complex", "molecules": "Ge₃H₈ + H₃O⁺ + 3 H₂O", "free_energy_at_25_C_kJ_per_mol": {"ωB97M-V": 33.8, "PBE0-D3(BJ)": 28.9, "r²SCAN-D4": 33.6, "LC-ωPBE-D3(BJ)": 31.2, "ωB97M-V in C-PCM": 59.1}, "energy_without_thermal_terms_by_ωB97M-V_kJ_per_mol": -27.8, "centre": "Ge2", "centre's_charge": 0.14, "centre's_neighbours": [{"atoms": "Ge2–Ge3", "group": "GeH₃, which leaves", "length_ang": 2.437, "bond_order": 0.99, "charge": 0.28}, {"atoms": "Ge2–Ge1", "group": "GeH₃", "length_ang": 2.437, "bond_order": 0.99, "charge": 0.28, "angle_from_the_leaving_atom": 113}, {"atoms": "Ge2–H11", "group": "H", "length_ang": 1.546, "bond_order": 0.96, "charge": -0.08, "angle_from_the_leaving_atom": 110}, {"atoms": "Ge2–H12", "group": "H", "length_ang": 1.547, "bond_order": 0.97, "charge": -0.07, "angle_from_the_leaving_atom": 108}], "imaginary_modes_counted_as_real_per_cm": ["75i"]}, {"point": "saddle 1", "what": "Between the two ends of its descents, Ge2–O7 forms, Ge2–Ge3 breaks, H20 moves from O5 to O6 and H21 moves from O6 to Ge3.", "unstable_mode_per_cm": "1337i", "that_mode_mostly_changes": ["O6–H21", "Ge3–H21"], "free_energy_at_25_C_kJ_per_mol": {"ωB97M-V": 192.7, "PBE0-D3(BJ)": 190.1, "r²SCAN-D4": 181.7, "LC-ωPBE-D3(BJ)": 201.2, "ωB97M-V in C-PCM": 205.5}, "energy_without_thermal_terms_by_ωB97M-V_kJ_per_mol": 138.9, "centre": "Ge2", "centre's_charge": 0.53, "centre's_neighbours": [{"atoms": "Ge2–Ge3", "group": "GeH₃, which leaves", "length_ang": 3.009, "bond_order": 0.28, "charge": -0.01}, {"atoms": "Ge2–Ge1", "group": "GeH₃", "length_ang": 2.438, "bond_order": 0.97, "charge": 0.3, "angle_from_the_leaving_atom": 91}, {"atoms": "Ge2–O7", "group": "OH₂", "length_ang": 2.1, "bond_order": 0.38, "charge": -0.68, "hydrogen_bonds_accepted": 0, "angle_from_the_leaving_atom": 169}, {"atoms": "Ge2–H11", "group": "H", "length_ang": 1.532, "bond_order": 0.94, "charge": -0.05, "angle_from_the_leaving_atom": 76}, {"atoms": "Ge2–H12", "group": "H", "length_ang": 1.528, "bond_order": 0.95, "charge": -0.06, "angle_from_the_leaving_atom": 93}], "other_changing_bonds": [{"atoms": "Ge3–H21", "length_ang": 1.872, "bond_order": 0.47}, {"atoms": "O6–H21", "length_ang": 1.252, "bond_order": 0.38}]}, {"point": "the products' complex", "molecules": "Ge₂H₇O⁺ + GeH₄ + 3 H₂O", "free_energy_at_25_C_kJ_per_mol": {"ωB97M-V": 47.6, "PBE0-D3(BJ)": 58.9, "r²SCAN-D4": 54.8, "LC-ωPBE-D3(BJ)": 51.1, "ωB97M-V in C-PCM": 67.9}, "energy_without_thermal_terms_by_ωB97M-V_kJ_per_mol": -11.5, "centre": "Ge2", "centre's_charge": 0.68, "centre's_neighbours": [{"atoms": "Ge2–Ge3", "group": "GeH₄, which leaves", "length_ang": 4.25, "bond_order": 0, "charge": 0.39}, {"atoms": "Ge2–Ge1", "group": "GeH₃", "length_ang": 2.44, "bond_order": 0.98, "charge": 0.3}, {"atoms": "Ge2–O6", "group": "OH₂", "length_ang": 1.911, "bond_order": 0.59, "charge": -0.69, "hydrogen_bonds_accepted": 0}, {"atoms": "Ge2–H11", "group": "H", "length_ang": 1.534, "bond_order": 0.96, "charge": -0.07}, {"atoms": "Ge2–H12", "group": "H", "length_ang": 1.536, "bond_order": 0.95, "charge": -0.07}]}], "barrier": {"at_25_C_kJ_per_mol": {"ωB97M-V": 192.7, "PBE0-D3(BJ)": 190.1, "r²SCAN-D4": 181.7, "LC-ωPBE-D3(BJ)": 201.2, "ωB97M-V in C-PCM": 205.5}, "range_over_the_methods_kJ_per_mol": 23.8, "that_range_as_percent_of_ωB97M-V's_barrier": 12, "by_ωB97M-V_it_runs": "from the separate reactants to saddle 1", "its_parts_by_ωB97M-V_kJ_per_mol": {"energy_in_a_vacuum": 155.9, "the_continuum": -17.0, "zero_point_energy": -2.5, "thermal_enthalpy": -2.0, "minus_T_times_entropy": 58.2}, "the_same_rise_by_the_structures'_B3LYP-D4_kJ_per_mol": 196.9}, "rates": [{"celsius": 25, "barrier_by_ωB97M-V_kJ_per_mol": 192.7, "log10_of_the_rate_per_second_with_1_mol_per_L_of_etchant": {"ωB97M-V": -21.0, "PBE0-D3(BJ)": -20.5, "r²SCAN-D4": -19.0, "LC-ωPBE-D3(BJ)": -22.5, "ωB97M-V in C-PCM": -23.2}, "log10_of_the_dilute_rate_constant_from_the_separate_reactants_by_ωB97M-V_L_per_mol_s": -21.0}, {"celsius": 80, "barrier_by_ωB97M-V_kJ_per_mol": 203.2, "log10_of_the_rate_per_second_with_1_mol_per_L_of_etchant": {"ωB97M-V": -17.2, "PBE0-D3(BJ)": -16.8, "r²SCAN-D4": -15.6, "LC-ωPBE-D3(BJ)": -18.4, "ωB97M-V in C-PCM": -19.1}}, {"celsius": 160, "barrier_by_ωB97M-V_kJ_per_mol": 218.2, "log10_of_the_rate_per_second_with_1_mol_per_L_of_etchant": {"ωB97M-V": -13.4, "PBE0-D3(BJ)": -13.0, "r²SCAN-D4": -12.0, "LC-ωPBE-D3(BJ)": -14.4, "ωB97M-V in C-PCM": -14.9}}], "another_path": {"mechanism": "dissociative: the bond breaks before the new group binds", "points": ["the reactants' complex", {"point": "saddle 2", "what": "Between the two ends of its descents, Ge2–Ge3 breaks and H24 moves from O7 to Ge3.", "unstable_mode_per_cm": "1194i", "that_mode_mostly_changes": ["O7–H24", "Ge3–H24"], "free_energy_at_25_C_kJ_per_mol": {"ωB97M-V": 197.1, "PBE0-D3(BJ)": 191.0, "r²SCAN-D4": 185.3, "LC-ωPBE-D3(BJ)": 200.7, "ωB97M-V in C-PCM": 218.1}, "energy_without_thermal_terms_by_ωB97M-V_kJ_per_mol": 149.7, "centre": "Ge2", "centre's_charge": 0.32, "centre's_neighbours": [{"atoms": "Ge2–Ge3", "group": "GeH₄, which leaves", "length_ang": 2.705, "bond_order": 0.48, "charge": 0.46}, {"atoms": "Ge2–Ge1", "group": "GeH₃", "length_ang": 2.436, "bond_order": 0.98, "charge": 0.32, "angle_from_the_leaving_atom": 113}, {"atoms": "Ge2–H11", "group": "H", "length_ang": 1.534, "bond_order": 0.96, "charge": -0.05, "angle_from_the_leaving_atom": 112}, {"atoms": "Ge2–H12", "group": "H", "length_ang": 1.539, "bond_order": 0.94, "charge": -0.04, "angle_from_the_leaving_atom": 81}], "other_changing_bonds": [{"atoms": "Ge3–H24", "length_ang": 1.863, "bond_order": 0.38}, {"atoms": "O7–H24", "length_ang": 1.498, "bond_order": 0.2}]}, {"point": "intermediate 1", "what": "an intermediate with the bond broken and nothing in its place", "molecules": "Ge₂H₅⁺ + GeH₄ + 4 H₂O", "free_energy_at_25_C_kJ_per_mol": {"ωB97M-V": 140.3, "PBE0-D3(BJ)": 151.4, "r²SCAN-D4": 147.9, "LC-ωPBE-D3(BJ)": 152.4, "ωB97M-V in C-PCM": 161.6}, "energy_without_thermal_terms_by_ωB97M-V_kJ_per_mol": 95.1, "centre": "Ge2", "centre's_charge": 0.51, "centre's_neighbours": [{"atoms": "Ge2–Ge3", "group": "GeH₄, which leaves", "length_ang": 3.146, "bond_order": 0.19, "charge": 0.67}, {"atoms": "Ge2–Ge1", "group": "GeH₃", "length_ang": 2.442, "bond_order": 0.96, "charge": 0.35, "angle_from_the_leaving_atom": 118}, {"atoms": "Ge2–H11", "group": "H", "length_ang": 1.531, "bond_order": 0.97, "charge": -0.04, "angle_from_the_leaving_atom": 93}, {"atoms": "Ge2–H12", "group": "H", "length_ang": 1.537, "bond_order": 0.96, "charge": -0.05, "angle_from_the_leaving_atom": 84}]}, {"point": "held point 1", "what": "No lower saddle was found for this part, in which Ge2–O6 forms. In its place this is the structure relaxed with Ge2–O6 held apart, from which DFT falls to the bonded side when it's let go.", "force_left_on_that_bond_eV_per_ang": 0.11, "free_energy_at_25_C_kJ_per_mol": {"ωB97M-V": 140.9, "PBE0-D3(BJ)": 152.1, "r²SCAN-D4": 150.1, "LC-ωPBE-D3(BJ)": 151.9, "ωB97M-V in C-PCM": 179.1}, "energy_without_thermal_terms_by_ωB97M-V_kJ_per_mol": 96.6, "centre": "Ge2", "centre's_charge": 0.5, "centre's_neighbours": [{"atoms": "Ge2–Ge3", "group": "GeH₄, which leaves", "length_ang": 3.169, "bond_order": 0.18, "charge": 0.66}, {"atoms": "Ge2–Ge1", "group": "GeH₃", "length_ang": 2.44, "bond_order": 0.97, "charge": 0.34, "angle_from_the_leaving_atom": 99}, {"atoms": "Ge2–O6", "group": "OH₂", "length_ang": 3.456, "bond_order": 0.03, "charge": -0.85, "hydrogen_bonds_accepted": 0, "angle_from_the_leaving_atom": 164}, {"atoms": "Ge2–H11", "group": "H", "length_ang": 1.53, "bond_order": 0.97, "charge": -0.04, "angle_from_the_leaving_atom": 83}, {"atoms": "Ge2–H12", "group": "H", "length_ang": 1.534, "bond_order": 0.97, "charge": -0.03, "angle_from_the_leaving_atom": 110}], "other_imaginary_modes_counted_as_real_per_cm": ["13i"]}, "the products' complex"], "barrier_at_25_C_kJ_per_mol": {"ωB97M-V": 197.1, "PBE0-D3(BJ)": 191.0, "r²SCAN-D4": 185.3, "LC-ωPBE-D3(BJ)": 200.7, "ωB97M-V in C-PCM": 218.1}}, "net_reaction": {"about": "That bond's reaction with the neutral reagent, between separate molecules in the continuum with no explicit water, each at 1 mol/L but for water, which is pure. Against eight measured equilibria, ωB97M-V's net reactions are 28 kJ/mol (109%) too favourable for the four in which HF replaces a borate's OH, and 6 (47%) off on average for the rest.", "smiles": "O + [GeH3][GeH2][GeH3] >> [GeH4] + [OH][GeH2][GeH3]", "free_energy_at_25_C_kJ_per_mol": {"ωB97M-V": 8.3, "PBE0-D3(BJ)": 20.3, "r²SCAN-D4": 10.3, "LC-ωPBE-D3(BJ)": 12.8, "CCSD(T)": 15.0, "ωB97M-V in C-PCM": 9.5}, "energy_without_thermal_terms_by_ωB97M-V_kJ_per_mol": 27.6}, "starts_in_the_search": 9913, "series": ["Ge–GeH₃, with H or GeH₃ on the centre, in which what changes is the number of GeH₃ groups on the centre", "Ge(GeH₃)–GeH₃, with H or OH on the centre, in which what changes is the number of OH groups on the centre", "Ge(GeH₃)–GeH₃, with H or F on the centre, in which what changes is the number of F groups on the centre", "MH₂ with two M′H₃ groups, one of which leaves, in which what changes is the elements M and M′", "GeH₂(GeH₃)–GeH₃ with each etchant"], "structures_ang": {"the separate cluster": ["Ge 0.078 -1.775 1.013", "Ge -0.942 0.286 0.205", "Ge 0.616 1.564 -1.163", "H 1.325 -1.458 1.865", "H -0.905 -2.591 1.881", "H 0.518 -2.656 -0.175", "H -2.202 -0.053 -0.624", "H -1.400 1.145 1.406", "H -0.028 2.865 -1.689", "H 1.074 0.728 -2.376", "H 1.867 1.945 -0.344"], "the reactants' complex": ["Ge -0.991 2.430 0.493", "Ge -0.564 0.426 1.812", "Ge 1.801 -0.140 1.966", "O 0.391 -2.922 -0.059", "O -2.470 -0.295 -1.574", "O -0.133 -1.303 -1.998", "O 1.619 0.587 -2.012", "H -0.240 3.634 1.101", "H -2.499 2.761 0.476", "H -0.530 2.269 -0.969", "H -1.361 -0.768 1.238", "H -1.097 0.668 3.244", "H 2.009 -1.390 2.848", "H 2.588 1.030 2.592", "H 2.414 -0.440 0.583", "H 0.084 -1.936 -1.223", "H 1.338 -2.901 0.158", "H -0.051 -2.588 0.739", "H -2.506 0.629 -1.872", "H -2.606 -0.247 -0.612", "H 0.559 -0.548 -1.996", "H -1.054 -0.891 -1.825", "H 2.147 0.503 -1.199", "H 1.152 1.434 -1.910"], "saddle 1": ["Ge -0.936 0.712 -1.555", "Ge 0.483 -1.028 -0.606", "Ge -1.924 -2.577 0.323", "O 2.582 1.872 0.093", "O 0.186 1.916 1.595", "O -1.211 -0.216 2.153", "O 2.299 -0.308 -1.376", "H -2.099 1.025 -0.603", "H -1.479 0.190 -2.897", "H -0.078 1.967 -1.791", "H 0.629 -2.379 -1.313", "H 1.080 -0.952 0.799", "H -3.280 -2.645 1.096", "H -2.366 -2.649 -1.168", "H -1.273 -3.965 0.594", "H 2.655 2.708 -0.398", "H 3.359 1.855 0.676", "H 1.013 1.854 1.064", "H -0.364 2.561 1.125", "H -0.658 0.596 1.883", "H -1.289 -1.078 1.248", "H -2.121 0.101 2.293", "H 2.503 0.556 -0.906", "H 2.291 -0.114 -2.330"], "the products' complex": ["Ge 0.257 1.029 -3.001", "Ge -1.738 0.267 -1.821", "Ge 0.618 1.996 1.265", "O -1.575 -1.014 1.816", "O 1.229 -1.913 -0.483", "O -1.213 -1.194 -0.708", "O 1.101 -1.558 2.260", "H 1.421 0.070 -2.707", "H 0.606 2.448 -2.526", "H -0.049 1.037 -4.509", "H -2.347 1.224 -0.788", "H -2.821 -0.405 -2.678", "H 0.824 1.010 0.109", "H 1.448 1.540 2.480", "H 1.074 3.402 0.834", "H 1.354 -2.297 2.836", "H -1.749 -0.095 2.078", "H -0.870 2.037 1.652", "H 1.828 -1.262 -0.881", "H 1.321 -1.795 0.493", "H -1.438 -1.085 0.292", "H -0.218 -1.461 -0.718", "H -0.646 -1.190 2.101", "H 1.582 -0.788 2.606"], "saddle 2": ["Ge -0.621 -2.326 -1.991", "Ge -1.681 -0.630 -0.601", "Ge -1.605 1.841 -1.698", "O 0.845 2.380 1.612", "O 1.644 -1.498 0.995", "O 0.769 0.099 3.123", "O 1.060 0.737 -0.513", "H -0.857 -3.697 -1.336", "H 0.882 -2.033 -2.094", "H -1.278 -2.275 -3.379", "H -1.373 -0.606 0.901", "H -3.188 -0.439 -0.849", "H -0.357 2.687 -1.962", "H -2.572 2.485 -0.704", "H -2.267 1.340 -2.984", "H 1.310 -0.105 -0.058", "H 1.625 2.915 1.823", "H 0.853 1.636 2.265", "H 2.563 -1.811 1.001", "H 1.111 -2.283 0.787", "H 1.109 -0.536 2.452", "H 1.372 0.020 3.878", "H 1.042 1.415 0.220", "H -0.388 0.684 -0.890"], "intermediate 1": ["Ge -1.142 -2.927 -1.102", "Ge -2.474 -1.091 -0.195", "Ge -1.533 1.848 -0.803", "O 0.748 1.517 2.189", "O 2.589 2.245 0.274", "O 2.029 -0.067 -1.111", "O 0.507 -0.940 0.993", "H -0.057 -2.317 -1.995", "H -2.099 -3.810 -1.919", "H -0.543 -3.700 0.078", "H -2.569 -0.846 1.313", "H -3.760 -0.671 -0.924", "H -2.310 2.301 0.429", "H -2.251 2.004 -2.140", "H -0.033 2.114 -0.800", "H 0.902 -1.632 1.543", "H 1.453 1.853 1.580", "H 1.149 1.522 3.071", "H 3.511 2.245 0.573", "H 2.493 1.427 -0.274", "H 1.501 -0.490 -0.388", "H 2.772 -0.668 -1.268", "H 0.572 -0.110 1.528", "H -1.455 0.193 -0.650"], "held point 1": ["Ge 0.954 -0.002 -2.527", "Ge 0.713 1.054 -0.340", "Ge 3.712 0.817 0.658", "O -1.628 -1.291 2.253", "O -2.457 1.280 1.709", "O -2.631 0.465 -0.983", "O -1.474 -2.083 -0.418", "H -0.303 0.325 -3.342", "H 2.214 0.583 -3.180", "H 1.095 -1.512 -2.290", "H 0.424 0.204 0.899", "H 0.220 2.500 -0.208", "H 4.746 1.460 -0.263", "H 3.637 1.357 2.083", "H 3.510 -0.686 0.495", "H -2.286 -1.838 2.707", "H 2.353 1.475 -0.021", "H -1.574 -1.656 1.340", "H -2.148 0.384 1.990", "H -1.688 1.856 1.829", "H -0.575 -2.222 -0.759", "H -2.605 0.835 -0.072", "H -2.241 -0.427 -0.879", "H -1.967 -2.876 -0.680"]}, "run_times": ["search by a learned potential (OrbMol-v2) plus a model of solvation (24 atoms): 493 s on 32 vCPUs (AMD EPYC).", "convergence of saddles, with the descents to their ends, by B3LYP-D4 in C-PCM water, in PySCF, 3 runs (24 atoms): 506 to 647 s each on 8 vCPUs (AMD EPYC).", "relaxation of the lowest candidates by B3LYP-D4 in C-PCM water, in PySCF, 4 runs (24 atoms): 139 to 527 s each on 8 vCPUs (AMD EPYC).", "vibrations by B3LYP-D4 in C-PCM water, in PySCF, 6 runs (24 atoms): 600 to 965 s each on 16 vCPUs (AMD EPYC, Intel Xeon).", "search by a learned potential (OrbMol-v2) plus a model of solvation, 2 runs (11 to 13 atoms): 83 to 310 s each on 16 vCPUs (AMD EPYC).", "relaxation of the lowest candidates by B3LYP-D4 in C-PCM water, in PySCF, 5 runs (3 to 13 atoms): 17 to 107 s each on 4 vCPUs (AMD EPYC).", "vibrations by B3LYP-D4 in C-PCM water, in PySCF, 5 runs (3 to 13 atoms): 7 to 227 s each on 4 vCPUs (AMD EPYC, Intel Xeon).", "search by a learned potential (OrbMol-v2) plus a model of solvation, 3 runs (3 to 9 atoms): 10 to 26 s each on 4 vCPUs (AMD EPYC).", "def2-TZVPD single points in PySCF, in four functionals in SMD water, and in ωB97M-V also in C-PCM and a vacuum, 11 runs (3 to 24 atoms): 18 to 756 s each on 4 vCPUs (AMD EPYC)."]}